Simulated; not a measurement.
{"formula": "K2LiEuCl6", "space_group": "Fm-3m", "property": "band gap", "method": {"name": "HSE06, without phonons or spin–orbit coupling", "program": "dft", "known_error": "We have no test on trivalent europium, whose empty 4f level may set the gap, and in our tests on three chalcogenides of divalent europium, whose gaps start from 4f levels, HSE06 was 1 to 1.5 eV narrower than the measured gap."}, "notes": ["The least direct gap is taken within one spin.", "HSE06 with spin–orbit coupling isn't set up here for magnets.", "Spin–orbit coupling, which is left out, splits a partly filled f shell, and may change this gap markedly.", "The remaining notes are on the crystal's structure and ground state.", "r²SCAN puts Eu's filled 4f levels too high, which narrows the gap of a compound of divalent Eu or closes it, and its volume can be 5% too small. It also binds trivalent Eu too weakly, by about 0.6 eV for each Eu atom beyond its usual error, in our test against measurement.", "r²SCAN+rVV10 can choose the wrong magnetic order, or give one to a crystal that really has none."], "caution": "The crystal's structure or ground state is in some doubt; see the notes after the results.", "values": {"band_gap_eV": 2.41, "gap_type": "indirect", "valence_top_at": "Γ", "conduction_bottom_at": "L", "least_direct_gap_eV": 2.48, "least_direct_gap_at": "X", "band_gap_with_spin_orbit_eV": null}, "structure": {"cell": {"a": 10.273}, "sites": [["K", "8c", 0.25, 0.25, 0.25], ["Li", "4a", 0, 0, 0], ["Eu", "4b", 0.5, 0.5, 0.5], ["Cl", "24e", 0.2422, 0, 0]], "relaxed_in": "r²SCAN+rVV10", "starting_structure": "a calculated one from the Materials Project"}, "ground_state": {"method": "r²SCAN+rVV10", "program": "dft", "energy_above_hull_meV_per_atom": 73, "band_gap_eV": 0.36, "magnetic_order": "ferromagnetic", "kind_of_order_is_decided_in_this_method": false}, "notes_on_the_results": {"notes": ["Both edges belong to the majority spin.", "The remaining notes are on the crystal's structure and ground state.", "Its Eu has a moment of about 6 μB, which marks it as trivalent, or nearly so. The real trivalent ion has no moment in its ground state, since its orbital moment, which is left out here, cancels its spin. r²SCAN+rVV10 also puts its one empty majority-spin 4f level at or just above the Fermi level, which closes any real gap or makes it far too narrow.", "The magnetic order is undecided, since the lowest states are too close to rank with confidence. The spins lie 7.2 Å or more apart and hardly couple, so they would be paramagnetic at all but the lowest temperatures.", "A distortion to a lower symmetry strains the crystal by up to 1.5% and shifts atoms by up to 0.08 Å, which is averaged out in the structure that is given."]}, "run_times": {"this_property": ["HSE06 single point with band energies (10 atoms, 3×3×3 k-mesh, bands at 4 k-points, spin-polarised): 16 s on 16 vCPUs (AMD EPYC)."]}}